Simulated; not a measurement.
{"formula": "SrMgAsI", "space_group": "R-3m", "property": "band gap", "method": {"name": "HSE06, without phonons or spin–orbit coupling, but for the values that name the coupling", "program": "dft", "known_error": "In our tests on 150 semiconductors to which it gave 1 to 4 eV, HSE06 missed the measured gap by 0.3 eV on average, and was up to about 1 eV too narrow in ionic ones."}, "notes": ["The change that spin–orbit coupling makes to the gap is from HSE06 made self-consistent with it.", "In our tests on 16 gaps under 4 eV, HSE06 with the coupling was 0.2 eV narrower than measured on average, and it can be 1 eV narrower in an ionic crystal.", "Coordinates of k are in the reciprocal axes of the conventional cell."], "structure": {"cell": {"a": 4.468, "c": 44.023}, "sites": [["Sr", "6c", 0, 0, 0.0834], ["Mg", "6c", 0, 0, 0.3118], ["As", "6c", 0, 0, 0.3731], ["I", "6c", 0, 0, 0.2057]], "relaxed_in": "r²SCAN+rVV10", "starting_structure": "a calculated one from the Alexandria database"}, "values": {"band_gap_eV": 2.41, "gap_type": "indirect", "valence_top_at": "Γ", "conduction_bottom_at": "zone-boundary point k = (0, 0.5, 1)", "least_direct_gap_eV": 2.97, "least_direct_gap_at": "Γ", "band_gap_with_spin_orbit_eV": 2.29, "least_direct_gap_with_spin_orbit_eV": 2.85}, "ground_state": {"method": "r²SCAN+rVV10", "program": "dft", "energy_above_hull_meV_per_atom": 21, "band_gap_eV": 2.13, "band_gap_with_spin_orbit_eV": 2.02, "magnetic_order": "none"}, "run_times": {"this_property": ["HSE06 single point with band energies (8 atoms, 49 k-points, bands at 3 k-points): 18 s on 16 vCPUs (Intel Xeon).", "HSE06 single point (8 atoms, 16 k-points): 12 s on 16 vCPUs (Intel Xeon).", "HSE06+SOC single point (8 atoms, 16 k-points): 43 s on 16 vCPUs (Intel Xeon).", "Together these used 19 vCPU-minutes."]}}